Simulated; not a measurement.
{"formula": "InAlAs2", "space_group": "I-42d", "property": "point defect", "of": {"defect": "interstitial H"}, "method": {"name": "DD-RSH-CAM supercell at one k-point, with the atoms held where r²SCAN+rVV10 left them after a search in PBEsol, and corrected for its size", "program": "VASP 6.6.1, with our DFT code for the band gap and the permittivities, and pydefect 0.10.1 for the correction", "known_error": "Hydrogen's levels were 0.13 eV from measured ones on average in eight semiconductors."}, "notes": ["Charges from +1 to −1 were calculated, in a supercell of 48 atoms whose images lie 11.0 Å apart. There, at one mean-value k-point, away from Γ, VASP relaxed ten defect structures with PBEsol, and then, with r²SCAN+rVV10, the best at each charge that the defect held. A relaxation stops, often at its first step in the second functional, once it is predicted to gain under 4 meV more in the first or 8 meV in the second, and that gain is counted. One that runs out of steps may have up to 50 meV left. The size correction (after Kumagai and Oba) uses a static permittivity of 12.2 to 12.3 by axis.", "VASP then ran DD-RSH-CAM on four of the defect's structures and on the perfect cell, with the atoms held. Those are the states that were stable in r²SCAN or might become so, and the hybrid hasn't tested any other charge. The valence-band top is the perfect cell's highest level, moved by r²SCAN's step from its k-point to the true top, and the gap of 1.8 eV is DD-RSH-CAM's by our DFT code. DD-RSH-CAM's share of exact exchange falls from 100% at short range to 10% at long range, which is the inverse of the crystal's electronic permittivity, and is half way between at 0.4 Å.", "Only its likeliest places were calculated, so a lower one may have been missed. Only the nearest neighbours are listed, so longer bonds may be left out.", "The remaining notes are on the crystal's structure and ground state.", "The gap in r²SCAN+rVV10 is typically 20 to 30% too narrow, by our tests."], "values": {"host_band_gap_eV": 1.79, "stable_charges": [1, -1], "transition_levels": [{"charges": "+1/-1", "above_valence_band_eV": 1.15, "below_conduction_band_eV": 0.64}]}, "structure": {"cell": {"a": 5.871, "c": 11.689}, "sites": [["In", "4a", 0, 0, 0], ["Al", "4b", 0, 0, 0.5], ["As", "8d", 0.2761, 0.25, 0.125]], "relaxed_in": "r²SCAN+rVV10", "starting_structure": "a calculated one from the Alexandria database"}, "ground_state": {"method": "r²SCAN+rVV10", "program": "our DFT code", "energy_above_hull_meV_per_atom": 0, "magnetic_order": "none"}, "notes_on_the_results": {"notes": ["As the Fermi level rises through the gap, the defect's charge goes from +1 to −1. (+1/−1) lies 1.15 eV above the valence-band top and 0.64 eV below the conduction-band bottom. It takes more than one electron at once (negative U), and there the charge 0 lies 0.63 eV higher by a hydrogen-like estimate.", "Counting from the valence-band top, the study from r²SCAN+rVV10's energies, in HSE06's gap of 1.6 eV, has (+1/−1) at 0.94 eV. That puts (+1/−1) 0.70 eV below HSE06's conduction-band bottom.", "At a charge of +1, it has 1 As at 1.51 Å. At a charge of −1, it has 2 Al at 1.81 to 1.91 Å.", "The remaining notes are on the crystal's structure and ground state.", "An estimate puts this formula's other structure higher. It rests on a stored DFT result in our DFT code's r²SCAN, shifted by a fit to the scale of our DFT code's r²SCAN+rVV10. Only the shift depends on a structure that a learned potential relaxed."]}, "run_times": {"this_property": ["Our DFT code, r²SCAN DFPT permittivity and Born charges with their ground state (8 atoms, 147 k-points, 8×8×8 k-mesh for the density and further k-points of its own for the field's response): 35 s on 16 vCPUs (AMD EPYC).", "Our DFT code, RPA@r²SCAN dielectric matrix at one q-point with its ground state (8 atoms, 4 k-points, 840 empty bands, 150 eV screening cutoff): 10 s on 16 vCPUs (AMD EPYC).", "Our DFT code, DD-RSH-CAM single point (8 atoms, 75 k-points): 41 s on 16 vCPUs (AMD EPYC).", "Our DFT code, DD-RSH-CAM's screened stand-in single point with band energies (8 atoms, 75 k-points, bands at 3 k-points): 46 s on 16 vCPUs (AMD EPYC).", "Our DFT code, r²SCAN single point, 2 runs (8 atoms): 7 s (75 k-points) and 9 s (200 k-points) on 4 vCPUs (AMD EPYC).", "Our DFT code, r²SCAN single point with band energies, 3 runs (8 atoms): from 5 s (5×5×5 k-mesh, bands at 4 k-points) to 12 s (75 k-points, bands at 49 k-points) on 4 vCPUs (AMD EPYC), summing to 26 s.", "Our DFT code, HSE06 single point with band energies (8 atoms, 75 k-points, bands at 3 k-points): 39 s on 16 vCPUs (AMD EPYC).", "Our DFT code, r²SCAN DFPT Γ-point phonons, permittivity and Born charges with their ground state (8 atoms, 147 k-points, 8×8×8 k-mesh for the density and further k-points of its own for the field's response): 49 s on 16 vCPUs (AMD EPYC).", "pydefect, finite-size charge corrections, 16 runs: 2 to 3 s each on 4 vCPUs, summing to 35 s.", "Its runs, timed or not, include those on the perfect crystal, and the semilocal search for the defect's structures."]}}